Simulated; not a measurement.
{"formula": "Ba2ZnSnS5", "space_group": "Cmc2_1", "property": "Mössbauer parameters", "of": {"nucleus": "119Sn"}, "method": {"name": "r²SCAN+rVV10", "program": "dft", "known_error": "In our tests its isomer shifts missed 27 measured ones by 0.12 mm/s on average, and its splittings were typically a quarter off, and too large for tin(II)."}, "notes": ["The parameters are for atoms at rest. Velocities are for the γ ray of 23.87 keV. The splitting has the sign of eQVzz, for the excited level's tabulated quadrupole moment Q of −132 mb (Stone, IAEA, INDC(NDS)-0833, 2021).", "The isomer shift is against CaSnO₃ or SnO₂, from the density at the nucleus by a straight line that is fitted to the measured shifts of 27 sites. How well it ranks similar crystals hasn't been tested.", "Spin–orbit coupling is left out, which can move the gradients at and beside Sn. In our tests it moved some heavy elements' by next to nothing, and Bi's in Bi₂Se₃ by over half."], "caution": "The crystal's structure or ground state is in some doubt; see the notes after the results.", "values": {"sites": {"Sn": {"isomer_shift_mm_per_s": 1.2, "quadrupole_splitting_mm_per_s": 0.99, "Vzz_1e21_V_per_m2": -11.8, "asymmetry": 0.32, "Vzz_axis": "towards a neighbouring S"}}}, "structure": {"cell": {"a": 4.01, "b": 18.021, "c": 12.552}, "sites": [["Ba", "4a", 0, 0.1121, 0], ["Ba", "4a", 0, 0.1271, 0.3843], ["Zn", "4a", 0, 0.4369, 0.2547], ["Sn", "4a", 0, 0.2123, 0.6725], ["S", "4a", 0, 0.07, 0.6557], ["S", "4a", 0, 0.2846, 0.0367], ["S", "4a", 0, 0.305, 0.3137], ["S", "4a", 0, 0.3488, 0.6899], ["S", "4a", 0, 0.5003, 0.4094]], "relaxed_in": "r²SCAN+rVV10", "starting_structure": "a calculated one from the Alexandria database"}, "ground_state": {"method": "r²SCAN+rVV10", "program": "dft", "energy_above_hull_meV_per_atom": 49, "magnetic_order": "none"}, "notes_on_the_results": {"notes": ["By Löwdin's projections, Sn's valence shell holds 1.17 s and 1.95 p electrons, of which the p orbital along the axis of Vzz holds 0.68 electrons, and the two across it 0.64 each on average. These counts move charge from anions to cations, so they compare only between sites with like neighbours, and to about 0.03 electron. In our tests an imbalance of under 0.2 electron followed the gradient poorly. In a few test crystals an s electron was worth about +3.6 mm/s of shift, and a p electron −0.4.", "The remaining notes are on the crystal's structure and ground state.", "At its size, the gap in r²SCAN+rVV10 is typically 20 to 40% too narrow, by our tests, and can be under half the real one."]}, "run_times": {"this_property": ["r²SCAN+rVV10 single point with electric field gradients (18 atoms, 80 k-points): 15 s on 16 vCPUs (AMD EPYC).", "r²SCAN+rVV10 single point (18 atoms, 80 k-points): 21 s on 16 vCPUs (AMD EPYC).", "Together these used 9.6 vCPU-minutes."]}}